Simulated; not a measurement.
{"formula": "Ca2RuSi2", "space_group": "C2/m", "property": "relaxed structure and formation energy", "method": {"name": "r²SCAN", "program": "dft", "known_error": "On alloys and other crystals with few anions or none in our tests, it missed measured formation enthalpies by 0.05 eV per atom and volumes by 1.5% on average. Its competing phases and elements may have used any of our builds. Put on one zero, their energies agreed within 0.13 meV per atom in nine of ten, but about one magnetic run in fifty ended in another state."}, "notes": ["A learned potential took the relaxation's first steps, and DFT finished it. No distortion of lower symmetry was looked for, except any that an order of spins or orbitals brings, so the crystal may be unstable against one.", "The hull is built from a list of measured and predicted phases of these elements, in the same method. Most of those were relaxed by a learned potential and then loosely by DFT, which in a few left the potential's cell as it was.", "In our tests the cohesive energies of 22 transition metals missed by 0.4 eV per atom on average, and a compound carries its elements' errors in proportion.", "The states at the Fermi level are averaged over about 0.1 eV.", "A label such as Ca1 counts that element's sites, in the structure's order.", "The formation energy is relative to fcc Ca, hcp Ru and diamond Si.", "Our list of phases has no other structure of this formula, so none was compared."], "structure": {"cell": {"a": 10.894, "b": 4.294, "c": 10.313, "beta": 120.61}, "sites": [["Ca", "4i", 0.0106, 0, 0.1763], ["Ca", "4i", 0.1862, 0, 0.603], ["Ru", "4i", 0.275, 0, 0.1227], ["Si", "4i", 0.336, 0, 0.9332], ["Si", "4i", 0.4913, 0, 0.3756]], "relaxed_in": "r²SCAN", "before_relaxation": {"source": "a calculated one from the Alexandria database", "space_group": "C2/m", "cell": {"a": 10.861, "b": 4.315, "c": 10.334, "beta": 120.55}, "sites": [["Ca", "4i", 0.011, 0, 0.1776], ["Ca", "4i", 0.1872, 0, 0.6031], ["Ru", "4i", 0.2745, 0, 0.1229], ["Si", "4i", 0.3401, 0, 0.9345], ["Si", "4i", 0.4912, 0, 0.3757]]}}, "values": {"formation_energy_eV_per_atom": -0.624, "energy_above_hull_meV_per_atom": 56, "cohesive_energy_eV_per_atom": 4.58, "band_gap_eV": 0.0, "states_at_fermi_level_per_eV_per_atom": 0.46, "unenhanced_sommerfeld_coefficient_mJ_per_K2_per_mol_of_atoms": 1.09, "density_g_per_cm3": 3.8, "volume_Å3_per_atom": 20.76, "magnetic_order": "none", "dimensions_of_bonding": 3, "is_polar": false, "nearest_neighbours_Å": {"Ru–Si": 2.36, "Ca–Si": 2.93}, "neighbours": {"Ca1": "7 Si at 3.05 to 3.34 Å, 4 Ru (1 at 3.07, 2 at 3.17 and 1 at 3.20 Å) and 5 Ca at 3.53 to 3.84 Å", "Ca2": "6 Si at 2.93 to 3.41 Å, 2 Ru at 3.40 Å and 7 Ca at 3.49 to 3.84 Å", "Ru": "4 Si (1 at 2.36, 2 at 2.39 and 1 at 2.47 Å), 6 Ca at 3.07 to 3.40 Å and 2 Ru at 3.15 Å", "Si1": "3 Ru (1 at 2.36 and 2 at 2.39 Å), 6 Ca at 2.93 to 3.34 Å and 1 Si at 3.11 Å", "Si2": "1 Ru at 2.47 Å, 1 Si at 2.48 Å (Ru–Si–Si 129°) and 7 Ca at 2.97 to 3.41 Å"}, "lowest_mixture_of_other_formulas": [{"formula": "CaRu2Si2", "space_group": "I4/mmm", "share_of_atoms": 0.5, "formation_energy_eV_per_atom": -0.786, "structure_is_by_analogy": true}, {"formula": "Ca5Si3", "space_group": "I4/mcm", "share_of_atoms": 0.4, "formation_energy_eV_per_atom": -0.564, "structure_is_from": "the Materials Project"}, {"formula": "CaSi", "space_group": "Cmcm", "share_of_atoms": 0.1, "formation_energy_eV_per_atom": -0.609, "structure_is_from": "the Materials Project"}], "energy_above_that_mixture_meV_per_atom": 56}, "notes_on_the_results": {"notes": ["The relaxed crystal is itself among the listed phases, one from Alexandria.", "No lower state came from starting with parallel or opposed spins."]}, "run_times": {"relaxation_and_ground_state": ["The learned potential PET-MAD, first guess at the structure, which DFT may not use (10 atoms): 21 s on 4 vCPUs (AMD EPYC).", "r²SCAN single point (10 atoms, 72 k-points, spin-polarised): 3 s on one H100 GPU.", "r²SCAN single point, 3 runs (10 atoms): from 7 s (160 k-points, light settings) to 44 s (480 k-points) on 4 vCPUs (Intel Xeon), summing to 63 s.", "r²SCAN single point, 6 runs (spin-polarised, light settings): from 6 s (10 atoms, 160 k-points) to 11 s (20 atoms, 80 k-points) on 16 vCPUs (AMD EPYC), summing to 51 s.", "r²SCAN relaxation (10 atoms, 200 k-points, 7 steps): 4 s on one H100 GPU.", "r²SCAN single point with band energies (10 atoms, 240 k-points, bands at 315 k-points): 3 s on one H100 GPU.", "Together these used 19 vCPU-minutes and 10 s of an H100."]}}